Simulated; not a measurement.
{"film": "amorphous InGaZnO₄", "defect": "an oxygen vacancy", "method": "Plane-wave PAW DFT in VASP 6.6.1, with the potentials In_d, Ga_d_GW, Zn, O and H, at 450 eV, in a periodic amorphous cell of about 72 metal atoms, made self-consistent at the one k-point (¼, ¼, ¼). Each run begins with a rough one in PBEsol, which in a charged cell gives a BRMIX warning, as it starts from neutral atoms. Every run is a single point at a structure that r²SCAN relaxed in our DFT code, in a cell that a learned potential had quenched. A defect's structure is a minimum from a search about one site. It needn't be the lowest there, nor its charge the stable one. The cell has one defect for about 100 O, and a uniform background cancels any charge. Its O are matched to the perfect film's by the least movement, which also names any vacant site, and a distance from the defect is from the nearest of that site and its H. The O K edge is the absorption of X-rays by one O's 1s electron, in the dipole approximation, as the mean of three polarisations. The cell is made self-consistent, without spin, with a whole 1s electron or half of one taken from that O and from the cell, in the meta-GGA r²SCAN or LAK. With that density held, the empty levels are found at four special k-points. A line's energy is its level, plus the cost in total energy of the whole hole in the same functional, plus one constant for each method, which puts crystalline ZnO's highest peak at 537.6 eV, the median of seven published spectra, which span 1.1 eV. Lines are Gaussians, 1 eV wide at half height, and there are no vibrations or excitations of a second electron. Everything is for 528 to 548 eV. The edge is where the cross-section first reaches 0.25 Mb, the mean energy is weighted by it, and a peak is a maximum that stands out by 3% of the highest. An initial-state shift is the depth of r²SCAN's 1s level with no hole, less the mean in the perfect cell. For that, the levels of the half of the atoms that lie furthest from the defect are aligned with the perfect cell's. The O is the hydroxyl's, or at a vacancy the one within 4 Å whose level the vacancy changes most, up or down. It's compared with the O at the same site of the perfect film. A film's spectrum would be the mean over all its O. The initial-state shifts aren't corrected for the charged defect's periodic images or background. In, Ga and Zn count as bonded to O within 2.65, 2.35 and 2.5 Å, and to H within 2.45, 2.2 and 2.25, and H to O within 1.3.", "film's_making": "The film is modelled by 8 cubic, periodic and stoichiometric cells of 168 atoms, with no surface and no hydrogen of their own. A learned potential cooled each from a melt, at 10 K/ps from 1,900 to 700 K, at no pressure. r²SCAN relaxed the cells to zero pressure, though a cube keeps a shear stress of about 1 GPa, and aged them: it put a vacancy (neutral, and +2) or a proton at each O, or a hydride beside each metal atom, relaxed, undid that and relaxed again, and kept any form that was over 0.04 eV lower with no O–O or metal–metal bond. A wider search can still find lower ones. A sputtered or ALD film isn't made so, and its structure may differ.", "known_errors": "At three sites in r²SCAN with a whole hole, a 3×3×3 mesh in place of the four k-points changed the cross-section by 1% on average, and moved the edge and peaks by at most 0.1 eV, though a faint peak can come or go. No larger cell was tried, and no second code has repeated a spectrum.", "lab_check": "Six measured peaks of crystalline β-Ga₂O₃, In₂O₃ and Mg(OH)₂ were compared with our nearest ones. On the scale that we had fixed beforehand, from the highest peaks of ZnO and MgO, r²SCAN's with a whole hole were 1.0 eV off on average, or 30% of the peaks' spacing, which misses our bar of 15%. That matched different peaks of MgO, so after seeing the spectra we set the scale here on ZnO alone. On it the miss is 0.5 eV (15%) with a whole hole in either functional, which is no fresh test. Half a hole does as well on the oxides, but gives no separate first peak in the hydroxide. The heights weren't checked, and we found no measured spectrum of a film like these or of a defect.", "series": "O K edges: oxygen vacancies in amorphous InGaZnO₄", "cell": {"name": "cell 5, site 102", "atoms_with_no_defect": "In24 Ga24 Zn24 O96", "side_Å": 12.84, "film's_density_g/cm³": 5.84}, "charge": "+2", "metals_about_the_vacant_site_in_the_perfect_film": "InGa2Zn", "atoms_within_4_Å_of_the_defect_or_described_below,_by_their_numbers_in_this_cell,_xyz_in_Å": "the vacant site: 0.00 0.00 0.00; In 10: 1.00 -1.78 -1.12; Zn 60: 1.40 -0.11 1.88; Ga 44: -2.24 -0.28 -0.76; O 95: -1.14 -1.97 -0.79; O 140: 1.76 1.56 0.79; O 91: 1.49 0.12 -2.00; Ga 29: 1.80 1.67 -1.01; O 130: -0.16 -1.39 2.27; O 132: 2.40 -1.28 0.47; O 93: -2.36 1.51 -0.21; Ga 30: -1.30 -2.28 1.18; O 118: -2.64 -0.99 1.08; O 136: -1.66 0.37 -2.50; Zn 66: -1.36 0.10 2.89; O 161: 0.43 2.74 -1.69; O 77: 0.31 1.23 3.06; Zn 52: 0.08 0.34 -3.46; O 143: 0.93 -3.42 0.25; Ga 32: 0.37 2.94 2.37; In 2: -1.95 2.47 -2.25; O 76: -0.75 3.68 1.04", "about_this_form": ["The film doesn't go back once this defect is undone, so its changes include a lasting rearrangement."], "O": "atom 95", "is": "the most changed O within 4 Å", "neighbours_(and_how_many_O_each_metal_has)": "Ga at 1.96 Å (4 O), Ga at 2.00 Å (4 O), Ga at 2.02 Å (5 O), In at 2.17 Å (5 O)", "from_the_defect_Å": 2.41, "in_the_perfect_film": "Ga at 1.85 Å (4 O), Ga at 1.95 Å (5 O), Ga at 2.14 Å (6 O), In at 2.17 Å (6 O)", "moved_from_there_Å": 0.22, "initial-state_shift_in_r²SCAN_eV": 1.1, "of_which_the_change_from_the_perfect_film_eV": 0.76, "absorption_in_the_perfect_film": {"cross-section_in_Mb_at_every_0.5_eV_from_528_eV": {"r²SCAN, whole hole": "0.00 0.00 0.00 0.00 0.00 0.00 0.00 0.02 0.05 0.12 0.26 0.52 0.91 1.21 1.09 0.91 0.97 0.97 0.84 0.71 0.65 0.71 0.76 0.71 0.70 0.70 0.67 0.65 0.59 0.51 0.46 0.43 0.40 0.37 0.38 0.35 0.32 0.33 0.34 0.35 0.34", "r²SCAN, half a hole": "0.00 0.00 0.00 0.00 0.00 0.00 0.02 0.04 0.08 0.15 0.26 0.45 0.71 0.99 1.01 0.95 1.04 1.12 1.02 0.86 0.82 0.85 0.84 0.87 0.92 0.89 0.86 0.84 0.78 0.67 0.59 0.55 0.53 0.51 0.47 0.41 0.40 0.40 0.42 0.42 0.37", "LAK, whole hole": "0.00 0.00 0.00 0.00 0.00 0.00 0.01 0.02 0.06 0.13 0.27 0.52 0.90 1.16 1.05 0.92 0.98 0.93 0.81 0.68 0.62 0.68 0.72 0.68 0.67 0.66 0.63 0.62 0.58 0.50 0.44 0.42 0.39 0.37 0.37 0.35 0.32 0.32 0.33 0.35 0.33"}, "peaks_in_eV_(and_Mb)": {"r²SCAN, whole hole": "534.6 (1.22), 536.2 (0.99), 538.9 (0.76)", "r²SCAN, half a hole": "534.7 (1.04), 536.5 (1.12), 540.0 (0.92)", "LAK, whole hole": "534.5 (1.17), 536.1 (0.98), 538.9 (0.72)"}, "edge_eV": {"r²SCAN, whole hole": 532.96, "r²SCAN, half a hole": 532.95, "LAK, whole hole": 532.94}, "mean_energy_eV": {"r²SCAN, whole hole": 539.03, "r²SCAN, half a hole": 539.43, "LAK, whole hole": 539.02}}, "absorption_with_the_defect": {"cross-section_in_Mb_at_every_0.5_eV_from_528_eV": {"r²SCAN, whole hole": "0.00 0.00 0.00 0.00 0.00 0.00 0.00 0.01 0.04 0.13 0.32 0.62 1.02 1.34 1.40 1.20 0.91 0.78 0.82 0.84 0.89 0.80 0.70 0.64 0.56 0.52 0.48 0.41 0.37 0.36 0.37 0.38 0.39 0.40 0.37 0.36 0.36 0.34 0.31 0.31 0.33", "r²SCAN, half a hole": "0.00 0.00 0.00 0.00 0.00 0.00 0.01 0.02 0.08 0.18 0.31 0.51 0.77 1.09 1.32 1.29 1.12 1.06 1.01 1.08 1.12 1.02 0.93 0.84 0.78 0.72 0.61 0.51 0.46 0.45 0.45 0.47 0.52 0.50 0.47 0.46 0.43 0.39 0.36 0.37 0.37", "LAK, whole hole": "0.00 0.00 0.00 0.00 0.00 0.00 0.00 0.01 0.05 0.15 0.36 0.65 1.03 1.30 1.30 1.13 0.88 0.76 0.80 0.82 0.87 0.76 0.65 0.60 0.54 0.50 0.46 0.39 0.36 0.35 0.35 0.37 0.39 0.40 0.37 0.35 0.36 0.34 0.31 0.31 0.32"}, "peaks_in_eV_(and_Mb)": {"r²SCAN, whole hole": "534.8 (1.41), 538.0 (0.89), 544.4 (0.40)", "r²SCAN, half a hole": "535.2 (1.34), 537.9 (1.12), 544.1 (0.52)", "LAK, whole hole": "534.7 (1.33), 537.9 (0.87), 544.4 (0.40)"}, "edge_eV": {"r²SCAN, whole hole": 532.84, "r²SCAN, half a hole": 532.78, "LAK, whole hole": 532.77}, "mean_energy_eV": {"r²SCAN, whole hole": 538.65, "r²SCAN, half a hole": 539.0, "LAK, whole hole": 538.64}}, "change_from_the_perfect_film_eV": {"edge": {"r²SCAN, whole hole": -0.12, "r²SCAN, half a hole": -0.18, "LAK, whole hole": -0.18}, "mean energy": {"r²SCAN, whole hole": -0.38, "r²SCAN, half a hole": -0.43, "LAK, whole hole": -0.38}}, "run_times": ["r²SCAN ground state, with core levels and field gradients, in VASP, 2 runs (167 to 168 atoms): 502 to 988 s each on 16 vCPUs (AMD EPYC, Intel Xeon).", "r²SCAN single point with a core hole, and its absorption at that density, in VASP, 2 runs (167 to 168 atoms): 1,866 to 2,000 s each on 16 vCPUs (AMD EPYC, Intel Xeon).", "r²SCAN single point with half a core hole, and its absorption at that density, in VASP, 2 runs (167 to 168 atoms): 2,013 to 2,208 s each on 16 vCPUs (AMD EPYC, Intel Xeon).", "LAK single point with a core hole, and its absorption at that density, in VASP, 2 runs (167 to 168 atoms): 2,659 to 2,741 s each on 16 vCPUs (Intel Xeon).", "LAK ground state, with core levels and field gradients, in VASP, 2 runs (167 to 168 atoms): 606 to 964 s each on 16 vCPUs (AMD EPYC, Intel Xeon)."]}